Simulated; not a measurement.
{"formula": "C12H14N2NiO4", "space_group": "C2/c", "property": "relaxed structure and formation energy", "method": {"name": "r²SCAN+rVV10", "program": "dft", "known_error": "On molecular and organic crystals with hydrogen in our tests, none with a Hubbard U, it put 14 formation energies 0.1 eV per atom below their measured enthalpies, and made volumes 5% too small, on average. Its competing phases and elements may have used one too. Put on one zero, their energies agreed within 0.13 meV per atom in nine of ten, but about one magnetic run in fifty ended in another state."}, "notes": ["The hull is built from a list of measured and predicted phases of these elements, in the same method. Most of those were relaxed by a learned potential and then loosely by DFT, which in a few left the potential's cell as it was.", "In our tests the cohesive energies of 22 transition metals missed by 0.4 eV per atom on average, and a compound carries its elements' errors in proportion.", "The formation energy leaves out zero-point energy, which matters with so much hydrogen, and in our tests those of compounds rich in N–H bonds lay 0.06 to 0.19 eV per atom below their measured enthalpies.", "An organic compound can lie far above the hull and still keep, since its bonds change only over high barriers.", "The groups are judged by their atoms' distances, and leave out bonds to metals.", "A label such as H1 counts that element's sites, in the structure's order.", "The formation energy is relative to N₂ molecules, H₂ molecules, ferromagnetic fcc Ni, graphite and O₂ molecules.", "Our list of phases has no other structure of this formula, so none was compared.", "Without a U, the gap in r²SCAN+rVV10 of a compound with moments on an open d shell can be several times too narrow.", "r²SCAN+rVV10 can choose the wrong magnetic order, or give one to a crystal that really has none."], "values": {"formation_energy_eV_per_atom": -0.334, "energy_above_hull_meV_per_atom": 146, "cohesive_energy_eV_per_atom": 4.91, "band_gap_eV": 2.55, "gap_is_direct": false, "least_direct_gap_eV": 2.58, "density_g_per_cm3": 1.67, "volume_Å3_per_atom": 9.33, "magnetic_order": "antiferromagnetic", "kind_of_order_is_decided_in_this_method": true, "net_moment_μB_per_formula_unit": 0.0, "covalent_groups_of_non_metals_per_formula_unit": {"C4H10N2": 1, "C8H4O4": 1}, "dimensions_of_bonding": 3, "is_polar": false, "nearest_neighbours_Å": {"N–H": 1.03, "H–C": 1.08, "C–O": 1.27, "C–C": 1.39, "Ni–O": 2.04}, "neighbours": {"N": "1 H at 1.03 Å, 2 C at 1.47 and 1.48 Å (C–N–C 110°) and 1 Ni at 2.04 Å", "H1": "1 N at 1.03 Å, facing 1 O at 1.93 Å (N–H···O 167°)", "H2, H3, H4, H5, H6 and H7": "1 C at 1.08 to 1.09 Å", "Ni": "4 O (2 at 2.04 and 2 at 2.22 Å) and 2 N at 2.04 Å", "C1 and C2": "2 H at 1.09 Å (108° apart), 1 N at 1.47 to 1.48 Å and 1 C at 1.52 Å (N–C–C 111 to 112°)", "C3": "2 O at 1.27 Å (120° apart) and 1 C at 1.48 Å", "C4": "3 C (2 at 1.40 and 1 at 1.48 Å)", "C5 and C6": "1 H at 1.08 Å and 2 C at 1.39 to 1.40 Å (C–C–C 120°)", "O1 and O2": "1 C at 1.27 Å and 1 Ni at 2.04 to 2.22 Å (C–O–Ni 85 to 93°)"}, "shortest_distances_of_other_pairs_Å": {"Ni–C": 2.46}, "lowest_mixture_of_other_formulas": [{"formula": "NH3·H2O", "space_group": "Pbca", "share_of_atoms": 0.424, "formation_energy_eV_per_atom": -0.675}, {"formula": "C", "share_of_atoms": 0.364}, {"formula": "H2O", "space_group": "R-3", "share_of_atoms": 0.182, "formation_energy_eV_per_atom": -1.067, "structure_is_from": "the Materials Project"}, {"formula": "Ni", "share_of_atoms": 0.03}], "energy_above_that_mixture_meV_per_atom": 146}, "structure": {"cell": {"a": 19.021, "b": 6.708, "c": 10.21, "beta": 109.03}, "sites": [["N", "8f", 0.0027, 0.1675, 0.0916], ["H", "8f", 0.0261, 0.2668, 0.0411], ["H", "8f", 0.0312, 0.1112, 0.6878], ["H", "8f", 0.0953, -0.0003, 0.4592], ["H", "8f", 0.1036, 0.2328, 0.5446], ["H", "8f", 0.1071, 0.0523, 0.2074], ["H", "8f", 0.1636, 0.3064, 0.1329], ["H", "8f", 0.2188, 0.381, 0.761], ["Ni", "4e", 0, 0.3505, 0.25], ["C", "8f", 0.0549, 0.0022, 0.6344], ["C", "8f", 0.068, 0.1022, 0.5105], ["C", "8f", 0.1127, 0.4601, 0.8748], ["C", "8f", 0.1836, 0.3521, 0.9397], ["C", "8f", 0.2011, 0.2788, 0.0746], ["C", "8f", 0.2328, 0.3234, 0.8656], ["O", "8f", 0.0554, 0.4219, 0.9078], ["O", "8f", 0.1099, 0.4074, 0.2846]], "relaxed_in": "r²SCAN+rVV10", "before_relaxation": {"source": "a measured one from the Crystallography Open Database", "space_group": "C2/c", "cell": {"a": 19.11, "b": 6.814, "c": 10.319, "beta": 109.61}, "sites": [["N", "8f", 0.0029, 0.1667, 0.0915], ["H", "8f", 0.0234, 0.2435, 0.0417], ["H", "8f", 0.0354, 0.0971, 0.6818], ["H", "8f", 0.0924, 0.0088, 0.4687], ["H", "8f", 0.1006, 0.2122, 0.5436], ["H", "8f", 0.1023, 0.0445, 0.1967], ["H", "8f", 0.1717, 0.3081, 0.1253], ["H", "8f", 0.2194, 0.3663, 0.7766], ["Ni", "4e", 0, 0.3482, 0.25], ["C", "8f", 0.0551, 0.0016, 0.6336], ["C", "8f", 0.068, 0.1002, 0.5117], ["C", "8f", 0.1128, 0.4617, 0.8759], ["C", "8f", 0.1841, 0.3521, 0.9407], ["C", "8f", 0.203, 0.2842, 0.0749], ["C", "8f", 0.2316, 0.3191, 0.8661], ["O", "8f", 0.0564, 0.4243, 0.9084], ["O", "8f", 0.1103, 0.4078, 0.2876]]}}, "measured": ["Measured at 298 K: a = 19.110 Å, b = 6.814 Å, c = 10.319 Å and β = 109.61° (Acta Crystallographica E, 2007; COD 2212847). The relaxed volume is 2.7% smaller. In the measured cell, the relaxed fractional coordinates put every atom but H within 0.06 Å of its measured place, and every H within 0.20 Å. A measured place of H is often rough, above all where it was found with X-rays, which hardly see H and put it too near the atom that it is bonded to."], "notes_on_the_results": {"notes": ["DFT reaches this structure both by itself and after a learned potential has taken the relaxation's first steps. No distortion of lower symmetry was looked for, except any that an order of spins or orbitals brings, so the crystal may be unstable against one.", "The band gap is indirect, from the zone-boundary point k = (0, 0, 0.5) to a point near k = (0.74, 0, −0.12). The least direct gap lies at a point near k = (0.57, 0, −0.23). Here k is in the reciprocal axes of the conventional cell."]}, "run_times": {"relaxation_and_ground_state": ["The learned potential PET-OMat, first guess at the structure, which DFT may not use (66 atoms): 20 s on 4 vCPUs (AMD EPYC).", "r²SCAN+rVV10 single point, 17 runs: from 9 s (66 atoms, 10 k-points, light settings) to 52 s (66 atoms, 72 k-points, spin-polarised) on 16 vCPUs (AMD EPYC), summing to 6.0 min.", "r²SCAN+rVV10 relaxation, 2 runs (66 atoms, spin-polarised): 37 s (12 k-points, 8 steps) and 50 s (16 k-points, 9 steps) on 16 vCPUs (AMD EPYC).", "r²SCAN+rVV10 single point with band energies, 2 runs (66 atoms, 72 k-points, spin-polarised): 96 s (bands at 38 k-points) and 1.8 min (bands at 53 k-points) on 16 vCPUs (AMD EPYC).", "Together these used 2.9 vCPU-hours."]}}